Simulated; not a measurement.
{"formula": "Mg2Ag9Zn", "space_group": "P4/mmm", "property": "optical response and colour of a metal", "method": {"name": "r²SCAN", "program": "dft", "known_error": "In our tests on 21 metals, its reflectance near 633 nm missed the measured one by 4 percentage points in the median, but by 19 to 28 in copper, TiN and AuAl₂, and in an earlier test by 38 in VN."}, "notes": ["The spectrum is that of independent particles, without local fields or spin–orbit coupling. The free electrons' damping isn't calculated, but taken as 0.1 eV. The transitions between bands are smeared by 0.1 eV, and their lifetimes, which would smooth peaks and dips, are left out.", "A reflectance is a flat surface's at normal incidence, and the colour is that of its mirror reflection in daylight. They and ε are means over polarisations. The film is free-standing and has that mean ε, and the sunlight is AM1.5G. The sphere is far smaller than the wavelength, and a value for a range is a mean over photon energy. The dip is the lowest clear local minimum from 390 to 750 nm, and its place is only rough.", "r²SCAN puts the filled d bands of Ag too high, so any transitions from them begin too low, in a true metal by some tenths of an eV.", "The lowest plasmon is taken as the first energy at which ε₁ rises through zero with an ε₂ under 2, or under 5 if that zero is sharp. The strongest peak of energy loss can lie far higher."], "structure": {"cell": {"a": 4.095, "c": 12.273}, "sites": [["Mg", "2g", 0, 0, 0.3305], ["Ag", "1c", 0.5, 0.5, 0], ["Ag", "2e", 0, 0.5, 0.5], ["Ag", "2h", 0.5, 0.5, 0.3301], ["Ag", "4i", 0, 0.5, 0.1614], ["Zn", "1a", 0, 0, 0]], "relaxed_in": "r²SCAN", "starting_structure": "a calculated one from the Alexandria database"}, "values": {"unscreened_plasma_energy_of_free_electrons_eV": 8.41, "least_unscreened_plasma_energy_over_polarisations_eV": 8.32, "polarisation_of_plasmon_and_onset": "none, as they are those of the mean ε", "lowest_plasmon_eV": 7.32, "interband_onset_eV": null, "reflectance_percent": {"450 nm": 51, "550 nm": 89, "633 nm": 95, "650 nm": 95}, "permittivity_at_633_nm": {"ε1": -16, "ε2": 1.8}, "dip_in_reflectance": {"wavelength_nm": 440, "reflectance_percent": 49}, "interband_ε2": {"0.5 eV": 36, "0.75 eV": 9.9, "1 eV": 4.4, "1.25 eV": 2.4, "1.5 eV": 1.5, "2 eV": 0.86, "3 eV": 7.5, "5 eV": 3.3}, "plasmonic_quality_−ε1/ε2_at_633_nm": 9.0, "colour_CIELAB": {"L*": 94, "a*": -2, "b*": 27, "C*": 27}, "sunlight_absorbed_by_an_opaque_piece_percent": 13, "daylight_through_a_10_nm_film_percent": 59, "width_of_hyperbolic_range_eV": 0.0, "absorption_of_a_small_sphere_in_water_um2_per_um3": {"400 to 700 nm": 30, "700 to 1350 nm": 0.53}, "mean_interband_ε2_from_800_to_2500_nm": 7.6}, "ground_state": {"method": "r²SCAN", "program": "dft", "energy_above_hull_meV_per_atom": 8, "magnetic_order": "none"}, "notes_on_the_results": {"notes": ["The free electrons' plasma energy is 8.41 eV (8.5 across c and 8.3 along c). With the transitions between bands, the lowest plasmon lies at 7.32 eV, where the mean ε₁ rises through zero and ε₂, with the free electrons' part, is 1.9. By axis, the lowest plasmons are: 7.28 eV across c and 7.40 eV along c.", "Up to 8 eV, the mean ε₂ of the transitions between bands has a local peak of 7.7 at 3.0 eV. It is already over 1 at 0.3 eV, the lowest energy that is looked at, so no onset is given. But it falls under 1 higher up. Counting only energies below 5 eV, it stays there longest from 1.84 eV, and that stretch ends at 2.22 eV. A clear window, in which it stays under 1 just above the plasmon, is looked for only where the plasmon lies under 5 eV.", "Between 0.5 and 5 eV, a small sphere of it in water absorbs with its most prominent peak at 2.55 eV, where its cross-section for each volume is 60 μm² per μm³ and ε is −4.9 + 4.1i. By 5 eV that cross-section has risen further, to 119. The sphere's plasmon needs ε₁ near −3.5 and a small ε₂.", "From 7.28 eV to 7.40 eV, ε₁ is negative for one polarisation and positive for another. But to count as hyperbolic it has to be larger in size than ε₂ in both, and no such range is 0.05 eV wide. Within that stretch it comes nearest at 7.34 eV, where ε is 0.03 + 1.9i across c and −0.04 + 1.9i along c."]}, "run_times": {"this_property": ["r²SCAN single point with independent-particle optics (12 atoms, 288 k-points, 168 bands, k·p interpolation between the k-points): 3.4 min on 4 vCPUs (Intel Xeon)."]}}